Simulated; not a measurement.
{"material": "amorphous SiO₂/largely crystalline HfO₂ with an oxide layer of 75% Zr and 25% Ga", "family": "dipole layers between amorphous silica and largely crystalline hafnia", "design": {"dopant": "Ga", "codopant": "Zr", "share": 75}, "added_cations_1e14_per_cm2": {"Ga": 1.81, "Zr": 5.44}, "method": "Learned potentials made this structure. NEP89 quenched the two films, and PET-MAD relaxed them, and then, with every mass set to 25 u, melted the middle of the stack at 5000 K, held it at 3200 K for 4.5 ps, cooled it to 1400 K in 9 ps and then to 100 K, and relaxed it. r²SCAN at 500 eV (PAW, Γ point, dipole correction) then relaxed it for up to 12 steps, towards 0.12 eV/Å. Atoms tagged 0 stayed where the potentials put them, and those tagged 2 moved as one body. The undoped stacks' and crystalline oxides' values were calculated beforehand in the DFT code, with the same PAW files. A threshold shift is the vacuum step of a blank, which is the same stack with a layer of HfO₂, less this stack's.", "check_against_measurements": "This method missed its check: for six elements, differences between mean shifts were 0.32 V off, where 0.25 was allowed and predicting no change gives 0.44. That supports a large change's direction, and not its size. The other quantities are unchecked. No measured shift was compared for Ga. No measured shift was compared for Zr.", "limits": "There is no silicon channel, gate metal or fixed charge, and the layer was put at the interface by hand. The potentials have no explicit long-range electrostatics. PET-MAD's energies favour large dipoles more than r²SCAN's do, so it probably exaggerates differences between layers. The slab's free faces can set its gap. The melt's height is fixed by an assumed volume for each oxide, which the added thickness mostly repeats.", "note": "This is one small glass. Its step scatters from glass to glass by 0.6 to 1.2 V, depending on the layer, so only the mean of many is a prediction. A state's shares are as the DFT code divides it among the atoms, and another division would give other shares.", "zero_of_the_shifts": "The blank only adds HfO₂ to HfO₂, which should shift nothing, yet its vacuum step lies 0.26 ± 0.05 V from that of the stack with no layer, for an unknown cause. So the zero of these shifts is unsure by about that much, and those from the blank were mostly more negative than the measured ones. This layer's mean shift is negative from the blank and positive from the stack with no layer, so the calculation doesn't show which way it moves a threshold.", "threshold_shift_of_all_cells_V": {"mean": -0.152, "standard_error": 0.068, "cells": 128, "mean_from_the_stack_with_no_layer": 0.113}, "r2SCAN": {"vacuum_step_hafnia_less_silica_eV": -1.885, "slab_gap_eV": 4.104, "highest_filled_state_shares": {"Si": 0.02, "O": 0.95, "Hf": 0.0, "Ga": 0.01, "Zr": 0.02}, "lowest_empty_state_shares": {"Si": 0.0, "O": 0.42, "Hf": 0.44, "Ga": 0.05, "Zr": 0.09}, "threshold_shift_V": -0.09, "largest_force_left_eV_per_angstrom": 0.36, "dopants": {"Ga": {"effective_coordination_number": 3.89, "oxygen_bond_angstrom": 1.861, "share_of_its_oxygens_on_Si": 0.38, "share_of_its_oxygens_on_Hf": 0.5}, "Zr": {"effective_coordination_number": 4.95, "oxygen_bond_angstrom": 2.068, "share_of_its_oxygens_on_Si": 0.42, "share_of_its_oxygens_on_Hf": 0.46}}, "Si_O_Si_bridges": 39, "oxygens_on_one_Si": 18, "O_O_bonds": 0}, "structure_from_the_learned_potentials": {"cell_angstrom": [10.5, 10.5, 29.0], "elements": "Si Si O O O Si O Si Si O O Si O O Si O O O O O O Si O O Si Si Si Si O O O Si O O O O Si O Si O O O O O Si O O O Si O O Si O Si O O Si O O O Si O Si O O O O O Si O Si O O O O Hf O Hf O Hf O O Hf O Hf Hf O O Hf O O O Hf O Hf O Hf O O O Hf O Hf O Hf Hf O Hf O O O O O O O O O O O O Hf O O O O Hf Hf O O Hf O O O Hf Hf Hf O Hf O O Hf O O O O Ga O Zr O O O O Zr O O O O Zr O O Zr Zr Zr O O Ga O", "tags": "01101100010001111011011010111101100111011111110010010011101000001100010021211111222212222112121221111122111221211121212122121212122221222111221111111111111111111111111", "positions_angstrom": [[5.265, 9.789, 6.28], [7.466, 5.808, 9.286], [1.888, 4.501, 16.089], [4.364, 3.748, 6.684], [6.556, 2.657, 10.887], [0.729, 3.631, 15.367], [2.082, 4.79, 7.335], [4.171, 7.804, 8.293], [0.012, 1.104, 7.006], [3.467, 10.029, 12.27], [4.382, 6.175, 8.012], [0.307, 8.926, 6.015], [2.952, 1.602, 7.489], [9.768, 3.693, 16.136], [10.122, 7.792, 11.116], [8.33, 2.303, 13.91], [5.811, 1.01, 12.988], [5.263, 8.869, 7.657], [10.267, 3.794, 11.354], [0.749, 8.841, 11.562], [6.665, 4.502, 8.805], [5.467, 7.547, 11.034], [1.795, 2.921, 9.237], [0.81, 10.486, 6.118], [9.24, 8.614, 18.694], [8.231, 9.89, 6.252], [4.146, 7.213, 13.673], [7.772, 8.259, 13.126], [2.275, 3.972, 11.993], [0.59, 1.725, 12.572], [0.596, 0.721, 8.505], [6.507, 1.137, 11.512], [0.525, 4.079, 13.848], [3.448, 6.298, 5.644], [4.139, 8.991, 5.354], [8.052, 0.654, 11.496], [3.892, 0.476, 11.007], [5.449, 0.239, 10.598], [2.056, 1.378, 8.823], [4.595, 6.765, 12.18], [9.305, 8.3, 9.82], [7.688, 7.529, 14.602], [6.421, 6.764, 10.018], [4.74, 3.895, 12.981], [10.044, 4.979, 10.322], [3.713, 1.977, 11.527], [1.498, 8.148, 5.224], [10.365, 4.466, 8.811], [0.851, 3.323, 12.438], [6.758, 9.815, 5.593], [2.825, 8.132, 7.434], [5.788, 3.465, 9.711], [8.307, 6.558, 8.104], [2.994, 7.885, 5.827], [4.319, 8.067, 9.929], [2.831, 0.348, 9.792], [3.815, 3.568, 11.741], [8.932, 0.849, 6.643], [0.31, 6.354, 10.752], [9.318, 9.075, 5.326], [3.603, 5.219, 6.904], [0.397, 2.699, 6.896], [4.455, 2.186, 7.291], [5.073, 0.924, 6.454], [4.5, 4.206, 10.394], [8.481, 5.329, 10.429], [5.297, 2.321, 8.69], [10.45, 8.149, 7.433], [1.056, 3.74, 8.005], [6.545, 8.334, 12.023], [9.045, 8.014, 8.263], [8.076, 9.159, 7.685], [2.194, 5.791, 23.716], [9.312, 9.904, 19.795], [9.189, 5.791, 23.713], [0.751, 0.291, 15.863], [0.153, 9.936, 14.119], [4.08, 5.994, 19.628], [0.607, 4.81, 18.279], [7.302, 5.87, 19.522], [9.182, 2.981, 23.772], [2.188, 0.54, 23.722], [0.44, 1.832, 23.35], [0.444, 0.579, 21.767], [9.386, 3.632, 18.267], [9.196, 9.67, 22.253], [9.194, 0.542, 23.724], [0.44, 3.305, 21.964], [3.941, 7.08, 23.349], [7.584, 2.83, 17.387], [7.089, 4.755, 15.038], [5.691, 8.23, 23.776], [7.429, 6.212, 16.262], [5.687, 0.54, 23.709], [2.262, 8.619, 18.405], [7.449, 0.573, 21.766], [2.192, 4.418, 22.245], [7.162, 10.168, 18.049], [2.264, 4.644, 20.16], [2.173, 1.958, 19.98], [7.406, 0.84, 19.613], [5.706, 10.0, 20.168], [9.187, 4.416, 22.247], [7.427, 5.827, 21.766], [0.616, 6.06, 19.761], [3.958, 0.85, 19.617], [8.585, 5.556, 17.769], [5.684, 4.42, 22.249], [2.194, 2.983, 23.773], [9.145, 4.832, 20.084], [2.191, 8.233, 23.775], [0.496, 2.294, 18.082], [2.125, 9.926, 20.112], [5.787, 1.957, 19.396], [7.446, 8.551, 21.964], [0.155, 7.852, 18.999], [5.686, 5.788, 23.727], [1.78, 7.568, 16.714], [3.929, 0.571, 21.761], [6.011, 0.149, 15.714], [5.692, 9.662, 22.246], [5.684, 2.981, 23.773], [2.356, 7.138, 19.836], [3.942, 8.547, 21.956], [5.672, 7.213, 19.869], [3.936, 1.831, 23.342], [2.168, 3.391, 18.503], [3.938, 3.295, 21.948], [5.663, 4.613, 20.087], [7.44, 7.08, 23.351], [0.444, 8.551, 21.954], [0.446, 5.828, 21.762], [7.434, 3.301, 21.954], [0.504, 0.828, 19.559], [0.444, 7.084, 23.344], [2.193, 9.669, 22.247], [3.946, 5.824, 21.765], [5.683, 8.703, 18.48], [1.213, 2.097, 15.431], [3.964, 9.848, 18.245], [7.437, 1.834, 23.345], [9.196, 8.231, 23.776], [3.638, 4.813, 17.975], [6.153, 5.399, 17.726], [1.04, 10.243, 17.819], [8.355, 2.472, 15.693], [9.155, 0.726, 15.933], [7.685, 9.56, 15.902], [8.007, 7.742, 19.267], [4.998, 3.181, 15.897], [2.634, 10.31, 14.91], [3.738, 2.204, 18.049], [1.821, 9.245, 13.189], [4.88, 8.554, 14.194], [9.066, 7.679, 12.352], [4.418, 6.031, 14.82], [9.089, 2.004, 19.623], [5.486, 3.382, 17.753], [7.998, 9.758, 13.77], [4.006, 7.351, 17.929], [3.034, 6.148, 16.407], [9.257, 0.848, 13.06], [4.681, 0.027, 14.311], [9.194, 8.758, 17.094], [2.538, 7.458, 13.761], [5.42, 4.292, 14.534], [6.517, 7.971, 16.801]]}, "structure_after_r2SCAN": {"cell_angstrom": [10.5, 10.5, 29.0], "elements": "Si Si O O O Si O Si Si O O Si O O Si O O O O O O Si O O Si Si Si Si O O O Si O O O O Si O Si O O O O O Si O O O Si O O Si O Si O O Si O O O Si O Si O O O O O Si O Si O O O O Hf O Hf O Hf O O Hf O Hf Hf O O Hf O O O Hf O Hf O Hf O O O Hf O Hf O Hf Hf O Hf O O O O O O O O O O O O Hf O O O O Hf Hf O O Hf O O O Hf Hf Hf O Hf O O Hf O O O O Ga O Zr O O O O Zr O O O O Zr O O Zr Zr Zr O O Ga O", "tags": "01101100010001111011011010111101100111011111110010010011101000001100010021211111222212222112121221111122111221211121212122121212122221222111221111111111111111111111111", "positions_angstrom": [[5.265, 9.789, 6.28], [7.452, 5.818, 9.279], [1.84, 4.865, 15.792], [4.364, 3.748, 6.684], [6.556, 2.718, 10.894], [0.735, 3.852, 15.204], [2.082, 4.79, 7.335], [4.171, 7.804, 8.293], [0.012, 1.104, 7.006], [3.444, 10.094, 12.348], [4.382, 6.175, 8.012], [0.307, 8.926, 6.015], [2.952, 1.602, 7.489], [9.781, 3.917, 15.981], [10.232, 7.762, 11.108], [8.334, 2.476, 13.666], [5.856, 1.185, 13.04], [5.263, 8.869, 7.657], [10.155, 3.684, 11.254], [0.969, 8.653, 11.649], [6.665, 4.502, 8.805], [5.501, 7.648, 10.989], [1.798, 2.921, 9.229], [0.81, 10.486, 6.118], [9.277, 8.885, 18.601], [8.231, 9.89, 6.252], [4.474, 7.369, 13.776], [7.777, 8.267, 13.014], [2.16, 3.989, 11.841], [0.574, 1.732, 12.605], [0.596, 0.721, 8.505], [6.523, 1.212, 11.543], [0.416, 4.177, 13.676], [3.448, 6.298, 5.644], [4.139, 8.991, 5.354], [8.037, 0.657, 11.538], [3.861, 0.556, 11.092], [5.415, 0.318, 10.684], [2.056, 1.378, 8.823], [4.679, 6.955, 12.231], [9.437, 8.294, 9.801], [7.508, 7.217, 14.204], [6.388, 6.768, 9.997], [4.531, 4.212, 12.943], [10.004, 4.952, 10.309], [3.711, 2.039, 11.686], [1.498, 8.148, 5.224], [10.365, 4.466, 8.811], [0.768, 3.318, 12.34], [6.758, 9.815, 5.593], [2.825, 8.132, 7.434], [5.774, 3.477, 9.697], [8.307, 6.558, 8.104], [2.994, 7.885, 5.827], [4.314, 8.111, 9.918], [2.825, 0.426, 9.866], [3.724, 3.649, 11.697], [8.932, 0.849, 6.643], [0.322, 6.273, 10.789], [9.318, 9.075, 5.326], [3.603, 5.219, 6.904], [0.397, 2.699, 6.896], [4.455, 2.186, 7.291], [5.073, 0.924, 6.454], [4.457, 4.2, 10.345], [8.461, 5.368, 10.434], [5.297, 2.321, 8.69], [10.45, 8.149, 7.433], [1.056, 3.74, 8.005], [6.618, 8.485, 11.864], [9.045, 8.014, 8.263], [8.076, 9.159, 7.685], [2.213, 6.046, 23.546], [9.33, 10.155, 19.713], [9.209, 6.046, 23.543], [0.79, 0.543, 15.767], [0.244, 9.962, 14.117], [4.12, 6.204, 19.38], [0.605, 5.057, 18.079], [7.316, 6.126, 19.322], [9.202, 3.236, 23.602], [2.208, 0.795, 23.552], [0.46, 2.087, 23.18], [0.464, 0.834, 21.597], [9.366, 3.874, 18.083], [9.216, 9.925, 22.083], [9.214, 0.797, 23.554], [0.459, 3.56, 21.794], [3.961, 7.336, 23.179], [7.589, 3.021, 17.269], [7.156, 4.598, 14.999], [5.711, 8.486, 23.606], [7.209, 6.365, 16.021], [5.706, 0.795, 23.539], [2.303, 8.868, 18.252], [7.469, 0.828, 21.596], [2.212, 4.673, 22.075], [7.212, 10.45, 17.955], [2.277, 4.885, 19.979], [2.173, 2.208, 19.835], [7.416, 1.143, 19.491], [5.719, 10.241, 19.996], [9.206, 4.671, 22.077], [7.447, 6.082, 21.597], [0.651, 6.284, 19.58], [3.959, 1.077, 19.465], [8.476, 5.784, 17.522], [5.704, 4.675, 22.079], [2.213, 3.238, 23.603], [9.158, 5.098, 19.885], [2.211, 8.488, 23.605], [0.477, 2.536, 17.939], [2.169, 10.173, 19.958], [5.778, 2.222, 19.268], [7.466, 8.806, 21.794], [0.17, 8.102, 18.913], [5.706, 6.044, 23.557], [1.704, 7.849, 16.602], [3.949, 0.826, 21.591], [6.003, 0.428, 15.758], [5.712, 9.917, 22.076], [5.704, 3.236, 23.603], [2.406, 7.356, 19.624], [3.962, 8.802, 21.786], [5.68, 7.461, 19.656], [3.956, 2.086, 23.173], [2.161, 3.621, 18.341], [3.958, 3.55, 21.778], [5.682, 4.866, 19.938], [7.46, 7.335, 23.181], [0.464, 8.806, 21.784], [0.466, 6.083, 21.592], [7.454, 3.556, 21.784], [0.515, 1.093, 19.42], [0.464, 7.339, 23.175], [2.213, 9.924, 22.077], [3.965, 6.079, 21.595], [5.726, 8.954, 18.297], [1.335, 2.365, 15.389], [4.002, 10.091, 18.084], [7.457, 2.089, 23.175], [9.216, 8.486, 23.606], [3.591, 5.024, 17.742], [6.051, 5.606, 17.608], [1.094, 10.524, 17.703], [8.224, 3.001, 15.386], [9.214, 1.026, 15.574], [7.766, 9.991, 15.918], [8.019, 8.006, 19.099], [4.955, 3.207, 15.748], [2.663, 10.437, 14.936], [3.73, 2.418, 17.92], [1.896, 9.192, 13.316], [5.046, 8.807, 14.196], [9.144, 7.794, 12.305], [4.903, 6.222, 14.922], [9.105, 2.269, 19.505], [5.468, 3.566, 17.595], [8.027, 9.686, 13.832], [4.036, 7.606, 17.688], [2.973, 6.475, 16.158], [9.239, 0.886, 13.114], [4.685, 0.271, 14.358], [9.299, 9.196, 17.03], [2.848, 7.448, 14.122], [5.452, 4.302, 14.409], [6.679, 8.242, 16.629]]}, "run_times": ["melt and quench of 2 cells with the learned potential PET-MAD, 64 runs (167 atoms): 3,161 to 8,061 s each on 4 vCPUs (AMD EPYC).", "r²SCAN relaxation, 128 runs (167 atoms): 102 to 1,540 s each on 16 vCPUs (AMD EPYC, Intel Xeon).", "HSE06 single point, 4 runs (167 atoms): 429 to 644 s each on 16 vCPUs (AMD EPYC)."]}